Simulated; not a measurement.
{"formula": "AgMnS2", "space_group": "Cm", "property": "band gap", "method": {"name": "HSE06, without phonons or spin–orbit coupling", "program": "dft", "known_error": "In our tests HSE06 left no gap in two magnets that are measured to have one of about 1 eV or more."}, "notes": ["The calculation keeps the crystal's symmetry, so it could miss a gap that needs orbitals or charges to order, or atoms to pair.", "The remaining notes are on the crystal's structure and ground state.", "Without a U, r²SCAN can turn an insulating sulfide or selenide with moments into a metal, as r²SCAN did GaV₄S₈ in our tests, though most such metals had no gap in HSE06 either.", "r²SCAN can give a metal moments that are too large, or that the real one lacks, and can choose the wrong order."], "caution": "The crystal's structure or ground state is in some doubt; see the notes after the results.", "values": {"band_gap_eV": 0.0}, "structure": {"cell": {"a": 6.029, "b": 3.654, "c": 6.993, "beta": 103.81}, "sites": [["Ag", "2a", 0, 0, 0], ["Mn", "2a", 0.1293, 0, 0.4605], ["S", "2a", 0.3946, 0, 0.2536], ["S", "2a", 0.8531, 0, 0.6477]], "relaxed_in": "r²SCAN", "starting_structure": "a calculated one from the Alexandria database"}, "ground_state": {"method": "r²SCAN", "program": "dft", "energy_above_hull_meV_per_atom": 27, "band_gap_eV": 0.0, "magnetic_order": "antiferromagnetic"}, "notes_on_the_results": {"notes": ["The valence and conduction bands overlap, by at least 0.43 eV.", "The remaining notes are on the crystal's structure and ground state.", "The crystal's relaxation began in space group R3m with 4 atoms in the primitive cell, and didn't keep that symmetry.", "Against the structure on which the magnetic orders were first compared, the lowest one's relaxation strains the crystal by up to 4.4% and shifts atoms by up to 0.12 Å."]}, "run_times": {"this_property": ["HSE06 single point with band energies, 2 runs (8 atoms, 120 k-points, bands at 11 k-points, spin-polarised): 51 to 53 s each on 16 vCPUs.", "PBEsol+U single point, 2 runs (8 atoms, 16 k-points, spin-polarised): 4 to 5 s each on 4 vCPUs (AMD EPYC).", "PBEsol+U search for the lowest filling of the orbitals (8 atoms, 16 k-points, spin-polarised, light settings): 9 s on 4 vCPUs (AMD EPYC).", "Together these used 29 vCPU-minutes."]}}